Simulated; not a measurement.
{"formula": "SrPtZn2", "space_group": "R-3m", "property": "electric field gradients and quadrupole couplings", "method": {"name": "r²SCAN", "program": "dft", "known_error": "These runs use's own PAW data, which differ from the ground state's."}, "notes": ["The gradients are for atoms at rest. Vzz is the tensor's principal value of largest size. A coupling is the size of eQVzz/h, for the isotope's tabulated quadrupole moment Q (Stone, IAEA, INDC(NDS)-0833, 2021).", "Spin–orbit coupling is left out, which can move the gradients at and beside Pt. In our tests it moved some heavy elements' by next to nothing, and Bi's in Bi₂Se₃ by over half.", "We haven't compared a gradient at Pt with measurement, so the known error doesn't cover it."], "caution": "Some of these results are doubtful; see the notes after them.", "structure": {"cell": {"a": 4.355, "c": 16.055}, "sites": [["Sr", "3a", 0, 0, 0], ["Pt", "3b", 0, 0, 0.5], ["Zn", "6c", 0, 0, 0.1971]], "relaxed_in": "r²SCAN", "starting_structure": "a calculated one from the Alexandria database"}, "values": {"sites": {"Sr": {"Vzz_1e21_V_per_m2": -4.2, "asymmetry": 0.0, "isotope": "87Sr", "quadrupole_coupling_size_MHz": 30.9, "highest_NQR_line_MHz": 5.16}, "Pt": {"Vzz_1e21_V_per_m2": 15.4, "asymmetry": 0.0, "Vzz_axis": "along c"}, "Zn": {"Vzz_1e21_V_per_m2": 10.0, "asymmetry": 0.0, "isotope": "67Zn", "quadrupole_coupling_size_MHz": 29.6, "highest_NQR_line_MHz": 8.89}}}, "ground_state": {"method": "r²SCAN", "program": "dft", "energy_above_hull_meV_per_atom": 26, "magnetic_order": "none"}, "notes_on_the_results": {"notes": ["By Löwdin's projections in the DFT code, Pt's d orbitals hold 9.33 electrons, and dxy + dx²−y² − (dxz + dyz)/2 − dz² is −0.04, with z along the axis of Vzz. These counts move charge from anions to cations, so they compare only between sites with like neighbours, and to about 0.03 electron. A positive imbalance makes Vzz more positive, but uneven p orbitals, which aren't counted, often outweigh it.", "The gradient at Pt is what is left of large parts that cancel.", "At Sr and Zn, a coarser mesh of k-points may change the gradient by up to a quarter, or by 0.04 × 10²¹ V/m² where it is small.", "The remaining notes are on the crystal's structure and ground state.", "The crystal lies 26 meV per atom above another structure of this formula, one built by analogy with a form of CaPtZn₂, in space group Pnma."]}, "run_times": {"this_property": ["r²SCAN single point with electric field gradients (4 atoms, 12,544 k-points): 2.6 min on 4 vCPUs (Intel Xeon).", "r²SCAN single point with electric field gradients on a coarser k-mesh as a check (4 atoms, 5,324 k-points): 56 s on 4 vCPUs (Intel Xeon).", "r²SCAN single point (4 atoms, 2,560 k-points): 38 s on 4 vCPUs (Intel Xeon).", "Together these used 17 vCPU-minutes."]}}